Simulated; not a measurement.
{"material": "amorphous W₅₁Y₂₀Al₁₇Ta₁₂", "nominal_atomic_percent": {"Al": 17.0, "Ta": 12.0, "W": 51.0, "Y": 20.0}, "how_its_cells_were_made": "The learned potential PET-MAD-S 1.6 cooled 6 melts of about 100 atoms (starting temperature 3100 to 3800 K) at 34 to 42 K/ps, with its pressure corrected to DFT's, to 45% of their starting temperature, and then to 300 K in a few ps. VASP, in r²SCAN at one k-point, without spin, then relaxed each glass's atoms and volume at 0 K. So fast a quench leaves more disorder than a real glass has, and the composition may really crystallise or unmix.", "cell": "Number 2 of 6. One cell's values scatter about the glass's.", "atoms_in_the_cell": {"Al": 17, "Ta": 12, "W": 52, "Y": 21}, "structure": {"method": "A learned potential's quench, relaxed in r²SCAN by VASP.", "cubic_cell_side_angstrom": 12.548, "positions_angstrom": {"Al": [[9.05, 3.23, 3.03], [0.48, 7.16, 0.88], [0.28, 4.42, 11.34], [0.91, 8.76, 7.4], [4.4, 7.09, 3.14], [7.37, 4.56, 10.19], [4.52, 4.6, 9.38], [5.34, 6.4, 6.15], [8.5, 4.71, 7.74], [6.68, 7.52, 4.27], [4.65, 4.13, 3.49], [0.63, 5.34, 3.65], [11.75, 2.19, 4.52], [1.38, 10.24, 4.43], [10.1, 4.59, 11.18], [5.37, 6.32, 11.72], [6.47, 1.84, 10.67]], "Ta": [[2.83, 1.22, 6.85], [10.94, 7.36, 6.92], [8.75, 8.97, 7.5], [8.05, 3.49, 0.33], [4.3, 1.81, 9.13], [6.64, 10.23, 8.95], [3.83, 1.74, 4.32], [3.39, 0.8, 12.07], [9.55, 11.3, 8.84], [0.79, 9.84, 1.56], [1.43, 3.45, 5.65], [5.83, 9.85, 3.19]], "W": [[5.07, 11.8, 10.45], [0.4, 10.96, 9.4], [6.44, 3.07, 8.14], [2.03, 0.04, 2.35], [5.7, 1.36, 6.32], [5.41, 10.77, 0.44], [1.48, 2.76, 3.06], [0.44, 12.16, 12.53], [11.82, 11.34, 3.17], [9.63, 6.64, 9.22], [0.72, 9.07, 11.38], [6.32, 7.7, 1.49], [0.82, 6.2, 6.29], [5.22, 3.68, 12.04], [10.72, 8.68, 1.01], [11.4, 7.1, 11.22], [11.11, 2.22, 12.02], [8.69, 8.93, 10.34], [3.7, 11.64, 4.84], [3.94, 2.47, 1.58], [10.1, 11.37, 1.25], [6.32, 1.4, 0.65], [9.27, 1.31, 1.11], [7.48, 11.86, 1.98], [3.06, 6.11, 7.45], [11.23, 9.02, 9.06], [6.92, 0.39, 8.61], [2.53, 12.44, 9.46], [4.7, 12.44, 2.24], [6.59, 2.0, 3.02], [8.4, 6.84, 6.07], [6.23, 8.98, 11.38], [0.12, 6.7, 8.92], [6.29, 9.6, 6.15], [7.87, 11.54, 6.59], [4.67, 11.66, 7.5], [10.84, 10.13, 11.52], [2.81, 3.22, 11.25], [2.68, 10.83, 12.14], [1.15, 2.33, 0.55], [6.15, 4.98, 1.52], [1.93, 7.73, 3.13], [1.09, 0.39, 4.76], [11.88, 1.11, 2.03], [4.2, 3.77, 6.69], [8.12, 9.43, 0.83], [11.19, 0.03, 10.67], [3.3, 9.99, 2.58], [2.99, 5.6, 4.84], [6.34, 12.15, 4.55], [0.7, 1.61, 10.49], [1.96, 11.21, 7.04]], "Y": [[11.37, 4.44, 1.46], [12.27, 0.99, 7.55], [8.08, 11.87, 11.45], [1.74, 3.78, 8.57], [7.01, 4.27, 5.12], [8.89, 6.42, 2.69], [9.19, 2.09, 9.68], [2.73, 5.16, 1.33], [3.45, 9.31, 9.23], [10.65, 4.79, 5.29], [11.34, 10.73, 6.27], [11.39, 4.12, 8.52], [3.52, 8.68, 5.73], [8.81, 9.65, 4.03], [8.84, 1.89, 6.47], [8.33, 6.61, 12.12], [3.45, 8.21, 0.4], [11.74, 8.03, 3.95], [2.42, 6.4, 10.62], [6.38, 7.07, 8.8], [9.44, 0.36, 4.01]]}}, "density": {"method": "The volume that VASP's r²SCAN gave after the learned potential's quench.", "known_error": "Against 31 measured amorphous metals it was 3% high on average, and its root-mean-square error in a change was 9%.", "g_per_cm3": 11.8}, "resistivity": {"method": "Calculated by the Kubo–Greenwood formula, in r²SCAN without spin, by our plane-wave PAW DFT code, at 500 eV on a shifted 3×3×3 mesh. The formula's delta function is broadened to a half-width of 0.1 eV at 1/e of its height. The conductivity is averaged over the axes. The structure is VASP's relaxed one, with no thermal motion, so the temperature enters only by the Fermi function. Spin–orbit coupling, localisation beyond the cell, and a real sample's impurities, voids and surfaces are left out.", "known_error": "It narrowly missed our bar on 93 measured amorphous metals with under 40% of Mn, Fe and Co. It was about 10% low on average, and the root-mean-square error of the logarithm was 26% (32% among films), against 53% for one constant. By a split made afterwards, the 71 that are based on transition metals give 21% against 28%, with 83% of clearly different pairs in the right order, where our bar is 85%. All ten that measure over 300 µΩ cm came out at 0.4 to 0.7 of that. Only one of the 93 held nitrogen, and none was a boride or phosphide of an early transition metal.", "cautions": ["Some of these results are doubtful; see the notes after them."], "at_300_k_microohm_cm": 199.0, "at_other_broadenings_microohm_cm": {"0.05 eV": 212.0, "0.2 eV": 189.0, "0.4 eV": 176.0}, "notes_on_the_results": {"cautions": ["In this cell, the program found no broadening at which the conductivity is level at 300 K.", "Among the checked alloys that were calculated at 100 to 200 µΩ cm, one constant did as well as this method (22%), so a small difference from another such alloy may not be real."]}}, "density_of_states": {"method": "Our sums over the same levels, in r²SCAN without spin, by our plane-wave PAW DFT code, each broadened by exp(−x²/s²) with s = 0.15 eV, and counting both spins.", "known_error": "It wasn't checked against measurements. A measured Sommerfeld coefficient is larger than the bare one, by the electrons' coupling to vibrations and spins.", "at_the_fermi_level_per_ev_and_atom": 0.7}, "run_times": ["r²SCAN ground state and Kubo–Greenwood sums in our DFT code (102 atoms): 340 s on 16 vCPUs (AMD EPYC)."]}